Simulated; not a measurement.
{"series": "The intrinsic stacking fault on (1 1 1) in diamond-cubic Ge, by biaxial strain", "what_changes": "the biaxial strain", "about": "These values are gathered from the members' own records, and the series may have further members that aren't given here. A pair of members is compared in the methods that have both. The methods disagree on it if two put it in opposite orders, each by more than any stated margin, and it's otherwise too close to tell if one is within that margin. Signs are counted likewise. A percentage is null where the mean size is within the margin. Agreement between methods doesn't show that they're right.", "quantities": [{"quantity": "the fault's energy, in mJ/m²", "methods_and_checks": [{"for": ["−2% of biaxial strain", "+2% of biaxial strain"], "about": "r²SCAN relaxed a member in the DFT code, with plane waves and PAW, and any other functional is a single point on that structure, scaled to its own volume but for HSE06 and TASK. The strain lies in the fault's plane, and the crystal is free along the normal. Against measured intrinsic, I2 and single Shockley faults in 20 semiconductors, the median error was 10% (6 mJ/m²) in r²SCAN, 11% in HSE06, 18% in PBEsol and 29% in LDA. r²SCAN missed by a factor of 1.7 to 4.6 in ZnO, where it was low, and in GaN, InN, BeO, ZnS and ZnSe, where it was high. Other stackings' energies weren't checked. The effect of strain or of carriers hasn't been checked against measurements."}, {"for": ["none"], "about": "r²SCAN relaxed a member in the DFT code, with plane waves and PAW, and any other functional is a single point on that structure, scaled to its own volume but for HSE06 and TASK. Against measured intrinsic, I2 and single Shockley faults in 20 semiconductors, the median error was 10% (6 mJ/m²) in r²SCAN, 11% in HSE06, 18% in PBEsol and 29% in LDA. r²SCAN missed by a factor of 1.7 to 4.6 in ZnO, where it was low, and in GaN, InN, BeO, ZnS and ZnSe, where it was high. Other stackings' energies weren't checked."}], "members": [{"member": "−2% of biaxial strain", "r2SCAN": 58.9, "HSE06": 51.8, "PBEsol": 53.0, "LDA": 53.5}, {"member": "none", "r2SCAN": 77.8, "HSE06": 68.6, "PBEsol": 70.3, "LDA": 72.4}, {"member": "+2% of biaxial strain", "note": "In HSE06 the DFT code warned of gap_may_close. That is a numerical caution on a cell with little or no gap, and not a finding.", "r2SCAN": 97.5, "HSE06": 87.3, "PBEsol": 84.1, "LDA": 87.5}], "agreement": {"margin": 2.0, "all methods": {"on_each_member's_sign": {"agree": 3, "disagree": 0}, "on_each_pair's_order": {"agree": 3, "disagree": 0}}, "HSE06 against r2SCAN": {"on_each_member's_sign": {"agree": 3, "disagree": 0}, "on_each_pair's_order": {"agree": 3, "disagree": 0}, "mean_difference": -8.83, "mean_absolute_difference_as_percent_of_the_mean_size": 11.3, "mean_absolute_difference_in_changes_between_members_as_percent_of_their_mean_size": 8.0}, "PBEsol against r2SCAN": {"on_each_member's_sign": {"agree": 3, "disagree": 0}, "on_each_pair's_order": {"agree": 3, "disagree": 0}, "mean_difference": -8.93, "mean_absolute_difference_as_percent_of_the_mean_size": 11.4, "mean_absolute_difference_in_changes_between_members_as_percent_of_their_mean_size": 19.4}, "LDA against r2SCAN": {"on_each_member's_sign": {"agree": 3, "disagree": 0}, "on_each_pair's_order": {"agree": 3, "disagree": 0}, "mean_difference": -6.93, "mean_absolute_difference_as_percent_of_the_mean_size": 8.9, "mean_absolute_difference_in_changes_between_members_as_percent_of_their_mean_size": 11.9}}}, {"quantity": "the narrowing of the gap in the repeated cell, in eV", "methods_and_checks": [{"for": ["−2% of biaxial strain", "+2% of biaxial strain"], "about": "Repeating the fault confines an edge that it doesn't bind, which lessens a narrowing or makes it negative. A lone fault has no such part. r²SCAN relaxed a member in the DFT code, with plane waves and PAW, and any other functional is a single point on that structure, scaled to its own volume but for HSE06 and TASK. Against 12 measured falls of an exciton's energy at stacking faults, HSE06's narrowing had a median error of 23% (0.03 eV). It was within 15% for six of seven faults in 4H-SiC and 78% too large for the (4,1) fault, and 31 to 52% too small in GaN, ZnO and GaAs. Other boundaries' levels weren't checked. Cells half as long again moved five narrowings by 0.02 eV (14%) on average, and more than doubled 3C-SiC's, which is polar. The effect of strain or of carriers hasn't been checked against measurements."}, {"for": ["none"], "about": "Repeating the fault confines an edge that it doesn't bind, which lessens a narrowing or makes it negative. A lone fault has no such part. r²SCAN relaxed a member in the DFT code, with plane waves and PAW, and any other functional is a single point on that structure, scaled to its own volume but for HSE06 and TASK. Against 12 measured falls of an exciton's energy at stacking faults, HSE06's narrowing had a median error of 23% (0.03 eV). It was within 15% for six of seven faults in 4H-SiC and 78% too large for the (4,1) fault, and 31 to 52% too small in GaN, ZnO and GaAs. Other boundaries' levels weren't checked. Cells half as long again moved five narrowings by 0.02 eV (14%) on average, and more than doubled 3C-SiC's, which is polar."}], "members": [{"member": "−2% of biaxial strain", "HSE06": 0.013, "r2SCAN": 0.005, "TASK": -0.003}, {"member": "none", "HSE06": 0.139, "r2SCAN": 0.058, "TASK": 0.12}, {"member": "+2% of biaxial strain", "note": "In HSE06 the DFT code warned of gap_may_close. That is a numerical caution on a cell with little or no gap, and not a finding.", "HSE06": 0.129, "TASK": 0.125}], "agreement": {"margin": 0.01, "all methods": {"on_each_member's_sign": {"agree": 2, "disagree": 0, "too_close_to_tell": 1}, "on_each_pair's_order": {"agree": 2, "disagree": 0, "too_close_to_tell": 1}}, "TASK against HSE06": {"on_each_member's_sign": {"agree": 2, "disagree": 0, "too_close_to_tell": 1}, "on_each_pair's_order": {"agree": 2, "disagree": 0, "too_close_to_tell": 1}, "mean_difference": -0.013, "mean_absolute_difference_as_percent_of_the_mean_size": 13.9, "mean_absolute_difference_in_changes_between_members_as_percent_of_their_mean_size": 11.9}, "r2SCAN against HSE06": {"on_each_member's_sign": {"agree": 1, "disagree": 0, "too_close_to_tell": 1}, "on_each_pair's_order": {"agree": 1, "disagree": 0}, "mean_difference": -0.0445, "mean_absolute_difference_as_percent_of_the_mean_size": 58.6, "mean_absolute_difference_in_changes_between_members_as_percent_of_their_mean_size": 57.9}}}]}